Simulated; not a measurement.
{"formula": "HfPdSi", "space_group": "Pnma", "property": "optical response and colour of a metal", "method": {"name": "r²SCAN", "program": "dft", "known_error": "In our tests on 21 metals, its reflectance near 633 nm missed the measured one by 4 percentage points in the median, but by 19 to 28 in copper, TiN and AuAl₂, and in an earlier test by 38 in VN."}, "notes": ["The spectrum is that of independent particles, without local fields or spin–orbit coupling. The free electrons' damping isn't calculated, but taken as 0.1 eV. The transitions between bands are smeared by 0.1 eV, and their lifetimes, which would smooth peaks and dips, are left out.", "A reflectance is a flat surface's at normal incidence, and the colour is that of its mirror reflection in daylight. They and ε are means over polarisations. The film is free-standing and has that mean ε, and the sunlight is AM1.5G. The sphere is far smaller than the wavelength, and a value for a range is a mean over photon energy."], "caution": "Some of these results are doubtful; see the notes after them.", "values": {"unscreened_plasma_energy_of_free_electrons_eV": null, "polarisation_of_plasmon_and_onset": "none, as they are those of the mean ε", "lowest_plasmon_eV": null, "interband_onset_eV": null, "reflectance_percent": {"450 nm": 48, "550 nm": 53, "633 nm": 57, "650 nm": 56}, "permittivity_at_633_nm": {"ε1": 6.9, "ε2": 27}, "interband_ε2": {"0.5 eV": 25, "0.75 eV": 23, "1 eV": 27, "1.25 eV": 34, "1.5 eV": 31, "2 eV": 27, "3 eV": 15, "5 eV": 8.7}, "colour_CIELAB": {"L*": 78, "a*": 3, "b*": 6, "C*": 7}, "sunlight_absorbed_by_an_opaque_piece_percent": 46, "daylight_through_a_10_nm_film_percent": 21, "width_of_hyperbolic_range_eV": 0.0, "absorption_of_a_small_sphere_in_water_um2_per_um3": {"400 to 700 nm": 13, "700 to 1350 nm": 3.2}, "mean_interband_ε2_from_800_to_2500_nm": 28}, "structure": {"cell": {"a": 6.572, "b": 3.869, "c": 7.563}, "sites": [["Hf", "4c", 0.0274, 0.25, 0.1792], ["Pd", "4c", 0.1425, 0.25, 0.5621], ["Si", "4c", 0.2587, 0.25, 0.876]], "relaxed_in": "r²SCAN", "starting_structure": "a measured one from the Crystallography Open Database"}, "ground_state": {"method": "r²SCAN", "program": "dft", "energy_above_hull_meV_per_atom": 0, "magnetic_order": "none"}, "notes_on_the_results": {"notes": ["In this method it is a semimetal, whose few free carriers depend on how the Fermi level is smeared. Their plasma energy comes out about 1.1 eV (1.0 along a, 1.3 along b and 1.0 along c), which is too rough to count as a value, and the plasmon gets none either.", "Up to 8 eV, the mean ε₂ of the transitions between bands has a local peak of 35 at 1.3 eV. It is already over 1 at 0.3 eV, the lowest energy that is looked at, so no onset is given.", "At 633 nm, by axis, ε is −4.5 + 23i along a, 8.6 + 25i along b and 17 + 32i along c. Depending on the polarisation, it reflects 60% along a, 54% along b and 57% along c, a contrast of 6 points.", "The absorption of a small sphere of it in water has no strong, clear peak between 0.5 and 5 eV, but rises to 52 μm² per μm³ by 5 eV. The sphere's plasmon needs ε₁ near −3.5 and a small ε₂.", "From 2.75 eV to 4.51 eV, ε₁ is negative for one polarisation and positive for another, and that is the widest of several such stretches. But to count as hyperbolic it has to be larger in size than ε₂ in both, and no such range is 0.05 eV wide. Within that stretch it comes nearest at 4.04 eV, where ε is 2.8 + 12i along a, 0.34 + 11i along b and −1.4 + 10i along c.", "The remaining notes are on the crystal's structure and ground state.", "Learned potentials relaxed some other structures of this formula and put them higher, and DFT didn't calculate them, so one may still be lower."]}, "run_times": {"this_property": ["r²SCAN single point with independent-particle optics (12 atoms, 320 k-points, 98 empty bands): 51 min on 4 vCPUs (AMD EPYC)."]}}